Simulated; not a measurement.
{"material": "amorphous Si₉₅Al₅ oxide", "family": "silicate glasses and oxynitrides", "design": {"base": "Si", "second": "Al", "second_percent": 5, "third": null, "third_percent": 0, "fourth": null, "fourth_percent": 0, "nitrogen": 0}, "nominal_atomic_percent": {"Al": 1.68, "O": 66.39, "Si": 31.93}, "method": "One cell of this glass, which learned potentials quenched from the melt and DFT then relaxed. One cell's values scatter about the glass's. Springs kept the hot anions from pairing. So fast a quench leaves more disorder than a real glass has, and the composition may really crystallise or unmix. VASP then calculated the cells in r²SCAN+rVV10 at one k-point, without spin. A cell counts as relaxed if no force is over 0.15 eV/Å. A learned potential proposes how the ions follow a strain or a field, and directions in which it slides are pinned. That can leave one cell's modulus a fifth too high. The moduli are Voigt's averages, an upper bound. Neighbours are counted within 1.32 times the cation's usual distance to its three nearest anions, and their means are over the cations. The mean bond length averages each kind of bond's median. The formation energy is from the elements' crystals and molecules, whose runs had their own cutoff and k-meshes, with no correction. The electrons' responses are plain r²SCAN's. The spectrum is of independent electrons on a finer mesh, with the empty bands raised by HSE06's shift. Tauc's line is fitted where α is 30,000 to 200,000 per cm, and no gap is given where it ends well below the cells' lowest transitions. The index is at 633 nm, from ε∞ in a finite field, with that spectrum's dispersion.", "check_against_measurements": {"summary": "Against measurements on dense films and bulk glasses of oxides and oxynitrides, this method's mean error, and its root-mean-square error in a change, were: density 1% low and 5% (45 cases); Young's modulus 18% low and 21% (29 cases); index 1% high and 3% (34 cases); dielectric constant κ 3% low and 37% (76 cases); Tauc gap 13% low and 23% (31 cases, and 1 with no value). Over amorphous materials of all sorts, they were 1% high and 2% for 50 bond lengths, and 1% high and 13% for 53 coordination numbers. No formation energy or thermal conductivity was compared.", "properties": {"density": {"bar": "met", "least_change_taken_as_resolved": "12%"}, "Young's modulus": {"bar": "missed, with an error in a change of 21% (23% among films), against a bar of 11% and 64% for predicting no change", "least_change_taken_as_resolved": "26%"}, "refractive index": {"bar": "missed, with an error in a change of 4.1% among films, against a bar of 3.5% and 19% for predicting no change", "least_change_taken_as_resolved": "7%"}, "dielectric constant κ": {"bar": "missed, with an error in a change of 37% (45% among films), against a bar of 15% and 90% for predicting no change", "least_change_taken_as_resolved": "45%"}, "Tauc gap": {"bar": "missed, with an error in a change of 23%, against a bar of 9% and 39% for predicting no change", "least_change_taken_as_resolved": "26%"}, "mean bond length": {"bar": "missed, with an error in a change of 2.7% among films, against a bar of 2% and 22% for predicting no change", "least_change_taken_as_resolved": "4%"}, "mean coordination number": {"bar": "missed, with an error in a change of 13% (15% among films), against a bar of 10% and 69% for predicting no change", "least_change_taken_as_resolved": "17%"}}}, "atoms_in_the_cell": {"O": 66, "Si": 33}, "density_g_per_cm3": 2.281, "youngs_modulus_gpa": 65.097, "mean_coordination": 4.0, "mean_bond_length_angstrom": 1.621, "formation_energy_ev_per_atom": -2.965, "bulk_modulus_gpa": 28.68, "shear_modulus_gpa": 29.017, "failures": [], "structure_from_the_learned_potential": {"cubic_cell_side_angstrom": 11.332, "positions_angstrom": {"O": [[0.123, 1.228, 4.479], [2.143, 9.719, 6.77], [5.824, 8.677, 8.45], [2.13, 7.407, 2.311], [4.185, 3.102, 5.137], [11.018, 7.075, 3.053], [7.086, 8.813, 6.133], [10.757, 3.359, 6.015], [8.496, 2.64, 1.004], [4.613, 6.43, 1.553], [1.072, 4.964, 2.072], [8.437, 10.271, 4.437], [9.533, 6.194, 10.019], [6.804, 6.813, 11.124], [1.137, 5.089, 7.162], [6.57, 10.931, 9.474], [1.665, 2.594, 2.998], [2.457, 7.214, 6.218], [1.989, 6.933, 8.875], [6.858, 3.722, 5.073], [10.864, 5.799, 5.223], [10.436, 2.993, 2.731], [6.511, 0.915, 1.483], [6.75, 7.844, 2.216], [9.129, 1.327, 5.326], [7.301, 9.363, 0.139], [8.259, 4.438, 2.965], [10.491, 7.876, 8.283], [8.969, 0.59, 2.553], [11.019, 1.172, 7.276], [8.036, 7.231, 7.995], [2.592, 5.898, 11.298], [11.305, 10.327, 8.635], [2.463, 9.189, 4.229], [3.425, 9.594, 1.673], [9.777, 4.894, 0.915], [8.912, 9.715, 9.403], [4.357, 10.749, 7.888], [1.565, 2.72, 0.409], [6.97, 1.128, 3.991], [5.952, 3.175, 2.689], [3.687, 5.401, 7.683], [9.877, 5.336, 7.6], [3.11, 0.553, 5.771], [4.998, 4.81, 11.004], [0.119, 6.841, 0.523], [4.367, 7.213, 10.096], [2.259, 8.607, 10.873], [6.039, 5.708, 3.613], [2.212, 11.308, 0.071], [4.349, 10.037, 10.437], [4.496, 7.95, 3.532], [0.265, 0.873, 1.613], [9.002, 7.479, 0.926], [0.305, 8.359, 5.341], [5.789, 6.634, 6.666], [0.293, 1.155, 10.077], [6.141, 5.665, 8.928], [5.567, 1.445, 6.078], [9.192, 7.826, 4.907], [9.445, 9.776, 6.798], [5.686, 3.872, 7.297], [2.049, 0.571, 8.216], [4.506, 1.038, 3.496], [8.505, 0.295, 11.195], [3.446, 4.024, 1.662]], "Si": [[9.265, 3.745, 1.904], [10.619, 1.764, 5.807], [0.469, 0.526, 8.566], [8.562, 9.162, 5.581], [4.233, 1.445, 5.066], [2.746, 7.179, 10.278], [2.947, 11.061, 7.168], [9.46, 6.628, 8.474], [0.224, 1.833, 2.966], [7.827, 10.416, 10.362], [8.431, 0.504, 4.107], [2.294, 6.178, 7.464], [5.656, 3.071, 5.934], [3.065, 9.915, 0.102], [5.289, 5.395, 7.594], [5.242, 10.082, 9.069], [5.516, 6.971, 2.772], [10.994, 4.868, 6.521], [10.679, 7.27, 4.616], [8.136, 1.08, 1.217], [3.123, 8.554, 2.896], [5.915, 1.557, 2.852], [1.872, 8.617, 5.63], [10.032, 9.43, 8.266], [7.465, 7.9, 0.775], [1.083, 1.158, 0.195], [6.672, 7.831, 7.344], [9.93, 6.351, 0.234], [6.774, 4.275, 3.561], [5.592, 6.165, 10.324], [0.795, 6.561, 1.98], [3.884, 5.251, 0.745], [1.898, 3.601, 1.762]]}}, "structure_relaxed_by_dft": {"cubic_cell_side_angstrom": 11.302, "positions_angstrom": {"O": [[0.114, 1.191, 4.474], [2.114, 9.703, 6.763], [5.798, 8.642, 8.43], [2.141, 7.392, 2.316], [4.174, 3.102, 5.127], [10.983, 7.069, 3.031], [7.048, 8.797, 6.112], [10.739, 3.339, 5.984], [8.48, 2.652, 0.989], [4.616, 6.402, 1.576], [1.08, 4.955, 2.093], [8.404, 10.246, 4.41], [9.512, 6.177, 9.989], [6.806, 6.783, 11.109], [1.125, 5.073, 7.147], [6.56, 10.912, 9.422], [1.668, 2.574, 3.014], [2.447, 7.199, 6.204], [1.984, 6.914, 8.86], [6.85, 3.701, 5.079], [10.834, 5.783, 5.197], [10.418, 2.978, 2.728], [6.48, 0.939, 1.44], [6.747, 7.836, 2.218], [9.086, 1.333, 5.296], [7.267, 9.347, 0.127], [8.254, 4.431, 2.975], [10.471, 7.836, 8.233], [8.934, 0.594, 2.525], [10.966, 1.16, 7.263], [8.009, 7.209, 7.968], [2.597, 5.868, 11.285], [11.282, 10.291, 8.617], [2.452, 9.181, 4.226], [3.435, 9.58, 1.673], [9.766, 4.901, 0.928], [8.89, 9.663, 9.372], [4.338, 10.717, 7.853], [1.552, 2.713, 0.425], [6.934, 1.135, 3.952], [5.936, 3.198, 2.68], [3.674, 5.378, 7.672], [9.832, 5.3, 7.567], [3.078, 0.564, 5.746], [5.009, 4.781, 10.997], [0.147, 6.828, 0.508], [4.364, 7.184, 10.084], [2.257, 8.582, 10.858], [6.045, 5.713, 3.645], [2.211, 11.281, 0.064], [4.346, 10.014, 10.406], [4.497, 7.949, 3.542], [0.265, 0.85, 1.617], [9.004, 7.492, 0.911], [0.29, 8.342, 5.325], [5.77, 6.596, 6.641], [0.276, 1.156, 10.058], [6.134, 5.645, 8.907], [5.546, 1.413, 6.045], [9.146, 7.798, 4.887], [9.421, 9.748, 6.769], [5.666, 3.835, 7.3], [2.037, 0.589, 8.197], [4.471, 1.053, 3.457], [8.495, 0.301, 11.143], [3.448, 3.994, 1.68]], "Si": [[9.253, 3.743, 1.904], [10.577, 1.746, 5.792], [0.457, 0.527, 8.55], [8.525, 9.141, 5.557], [4.205, 1.443, 5.033], [2.742, 7.151, 10.266], [2.927, 11.043, 7.146], [9.43, 6.598, 8.44], [0.228, 1.809, 2.968], [7.811, 10.39, 10.316], [8.392, 0.506, 4.077], [2.284, 6.16, 7.448], [5.645, 3.043, 5.93], [3.065, 9.894, 0.103], [5.274, 5.364, 7.581], [5.228, 10.059, 9.033], [5.517, 6.963, 2.789], [10.96, 4.847, 6.491], [10.637, 7.253, 4.593], [8.109, 1.093, 1.187], [3.123, 8.547, 2.899], [5.882, 1.575, 2.812], [1.854, 8.601, 5.621], [10.012, 9.393, 8.235], [7.458, 7.893, 0.774], [1.075, 1.151, 0.2], [6.643, 7.804, 7.318], [9.922, 6.348, 0.23], [6.77, 4.276, 3.574], [5.594, 6.138, 10.309], [0.805, 6.552, 1.977], [3.89, 5.221, 0.766], [1.895, 3.588, 1.781]]}}, "run_times": ["melt and quench on the learned potential PET-MAD-S 1.6 (with VASP's single points, to correct its pressure), 5 runs (101 atoms): 6,419 to 7,019 s each on 4 vCPUs (AMD EPYC).", "r²SCAN+rVV10 relaxation in VASP, 6 runs (99 to 101 atoms): 194 to 413 s each on 16 vCPUs (AMD EPYC, Intel Xeon).", "r²SCAN response to a field in VASP, 4 runs (101 atoms): 1,042 to 2,317 s each on 16 vCPUs (AMD EPYC).", "r²SCAN+rVV10 force constants in VASP, 4 runs (101 atoms): 458 to 808 s each on 16 vCPUs (AMD EPYC, Intel Xeon).", "r²SCAN+rVV10 elastic constants in VASP, 6 runs (99 to 101 atoms): 796 to 1,124 s each on 16 vCPUs (AMD EPYC).", "HSE06 levels in VASP, 4 runs (101 atoms): 151 to 207 s each on 16 vCPUs (AMD EPYC).", "r²SCAN optical spectrum in VASP, 4 runs (101 atoms): 514 to 1,076 s each on 16 vCPUs (AMD EPYC).", "r²SCAN response to a field in VASP (again, by damped steps, as the Born charges had missed their sum rule), 3 runs (101 atoms): 1,732 to 3,153 s each on 16 vCPUs (AMD EPYC, Intel Xeon).", "melt and quench on the learned potential PET-MAD-S 1.6 (99 atoms): 9,451 s on 4 vCPUs (AMD EPYC)."]}